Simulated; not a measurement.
{"material": "amorphous SiO₂/largely crystalline HfO₂ with an oxide layer of 75% Nb and 25% Ta", "family": "dipole layers between amorphous silica and largely crystalline hafnia", "design": {"dopant": "Ta", "codopant": "Nb", "share": 75}, "added_cations_1e14_per_cm2": {"Nb": 5.44, "Ta": 1.81}, "method": "Learned potentials made this structure. NEP89 quenched the two films, and PET-MAD relaxed them, and then, with every mass set to 25 u, melted the middle of the stack at 5000 K, held it at 3200 K for 4.5 ps, cooled it to 1400 K in 9 ps and then to 100 K, and relaxed it. r²SCAN at 500 eV (PAW, Γ point, dipole correction) then relaxed it for up to 12 steps, towards 0.12 eV/Å. Atoms tagged 0 stayed where the potentials put them, and those tagged 2 moved as one body. The undoped stacks' and crystalline oxides' values were calculated beforehand in the DFT code, with the same PAW files. A threshold shift is the vacuum step of a blank, which is the same stack with a layer of HfO₂, less this stack's.", "check_against_measurements": "This method missed its check: for six elements, differences between mean shifts were 0.32 V off, where 0.25 was allowed and predicting no change gives 0.44. That supports a large change's direction, and not its size. The other quantities are unchecked. No measured shift was compared for Nb.", "limits": "There is no silicon channel, gate metal or fixed charge, and the layer was put at the interface by hand. The potentials have no explicit long-range electrostatics. PET-MAD's energies favour large dipoles more than r²SCAN's do, so it probably exaggerates differences between layers. The slab's free faces can set its gap. The melt's height is fixed by an assumed volume for each oxide, which the added thickness mostly repeats.", "note": "This is one small glass. Its step scatters from glass to glass by 0.6 to 1.2 V, depending on the layer, so only the mean of many is a prediction. A state's shares are as the DFT code divides it among the atoms, and another division would give other shares.", "zero_of_the_shifts": "The blank only adds HfO₂ to HfO₂, which should shift nothing, yet its vacuum step lies 0.26 ± 0.05 V from that of the stack with no layer, for an unknown cause. So the zero of these shifts is unsure by about that much, and those from the blank were mostly more negative than the measured ones.", "threshold_shift_of_all_cells_V": {"mean": -0.292, "standard_error": 0.065, "cells": 128, "mean_from_the_stack_with_no_layer": -0.027}, "r2SCAN": {"vacuum_step_hafnia_less_silica_eV": -1.357, "slab_gap_eV": 3.106, "highest_filled_state_shares": {"O": 0.95, "Si": 0.0, "Hf": 0.04, "Nb": 0.01, "Ta": 0.0}, "lowest_empty_state_shares": {"O": 0.31, "Si": 0.02, "Hf": 0.0, "Nb": 0.62, "Ta": 0.04}, "threshold_shift_V": 0.186, "largest_force_left_eV_per_angstrom": 0.992, "dopants": {"Nb": {"effective_coordination_number": 4.33, "oxygen_bond_angstrom": 1.896, "share_of_its_oxygens_on_Si": 0.24, "share_of_its_oxygens_on_Hf": 0.36}, "Ta": {"effective_coordination_number": 4.44, "oxygen_bond_angstrom": 1.905, "share_of_its_oxygens_on_Si": 0.0, "share_of_its_oxygens_on_Hf": 0.5}}, "Si_O_Si_bridges": 45, "oxygens_on_one_Si": 6, "O_O_bonds": 0}, "structure_from_the_learned_potentials": {"cell_angstrom": [10.5, 10.5, 30.0], "elements": "O O O O O Si Si O O O O O O O Si O O Si O O O Si Si Si Si O O Si O O O Si O Si O O O O O O O Si O O O Si O Si O O Si Si O O Si O Si O O Si Si O O O Si O Si O O Si O Si Hf Hf Hf Hf Hf O O O O Hf O O Hf O Hf Hf Hf O O O O Hf O Hf O O O O O O O O O O O O O O O Hf Hf O Hf O Hf O O O Hf O Hf O O O O Hf O Hf O Hf Hf Hf O O O O O O O O O Hf O O Nb Nb O O O Nb O O O O Ta O O O O O Ta O O O O Nb Nb O O Nb", "tags": "1110111100111110000111101000101100000110110110000100000100101100011000012121212121222121221112221112222122112112122122121111221111112122122122111111111111111111111111111111", "positions_angstrom": [[6.704, 1.448, 19.003], [2.058, 7.717, 10.531], [2.027, 4.718, 10.185], [6.349, 4.383, 5.861], [6.888, 8.991, 9.386], [1.784, 7.669, 12.132], [2.979, 5.038, 11.447], [4.437, 5.314, 10.784], [3.03, 7.819, 6.213], [0.044, 4.913, 8.592], [0.129, 0.457, 9.744], [7.92, 2.391, 12.591], [8.251, 0.486, 10.586], [6.94, 4.704, 11.523], [3.43, 10.076, 11.954], [4.617, 9.996, 6.382], [5.6, 1.878, 5.867], [1.66, 4.864, 8.648], [2.139, 3.711, 7.616], [2.376, 6.186, 12.453], [5.882, 6.985, 12.024], [6.773, 3.09, 11.674], [2.46, 8.905, 9.499], [7.954, 4.515, 6.125], [5.968, 5.857, 10.898], [3.749, 8.804, 8.562], [10.024, 2.492, 7.547], [2.183, 3.877, 5.995], [6.583, 2.658, 10.103], [4.959, 3.397, 7.941], [0.222, 7.877, 12.598], [9.227, 1.604, 13.196], [3.728, 3.622, 5.565], [8.817, 10.15, 6.262], [9.662, 0.844, 5.53], [1.021, 2.878, 5.399], [1.15, 9.013, 8.56], [5.413, 2.666, 12.444], [6.456, 6.443, 9.454], [2.187, 6.271, 8.053], [9.672, 2.064, 14.654], [3.933, 2.396, 11.857], [5.723, 0.973, 8.34], [9.364, 8.63, 10.054], [2.852, 10.148, 10.451], [6.803, 7.678, 8.412], [1.872, 5.429, 5.586], [10.202, 9.527, 9.044], [5.679, 7.827, 7.243], [3.282, 1.073, 12.543], [5.149, 3.364, 6.313], [10.038, 2.383, 5.919], [9.385, 9.998, 7.763], [8.171, 4.303, 7.741], [5.798, 0.552, 6.758], [4.071, 2.22, 10.217], [9.48, 3.697, 8.489], [8.848, 3.365, 5.379], [10.269, 1.752, 11.961], [4.233, 8.568, 7.048], [7.972, 9.384, 10.523], [9.282, 2.904, 9.886], [7.244, 10.468, 6.378], [8.555, 5.945, 5.609], [9.135, 7.288, 6.328], [3.016, 3.654, 12.273], [5.313, 2.327, 9.15], [8.223, 7.359, 7.687], [0.26, 7.228, 6.506], [1.817, 6.752, 6.541], [8.934, 8.699, 5.527], [9.616, 1.436, 10.507], [0.966, 1.315, 24.185], [5.277, 4.796, 20.539], [3.56, 3.065, 23.1], [10.314, 8.441, 20.418], [8.808, 6.565, 23.076], [3.908, 1.429, 19.058], [2.444, 4.813, 22.804], [6.336, 6.558, 20.808], [7.689, 4.816, 22.792], [2.585, 3.004, 19.361], [4.931, 3.069, 24.573], [7.373, 10.059, 24.61], [6.225, 1.313, 24.196], [9.072, 10.087, 20.886], [3.561, 6.566, 23.097], [7.801, 3.074, 19.336], [8.806, 10.064, 23.076], [2.117, 3.062, 24.621], [8.411, 3.291, 17.302], [4.955, 10.471, 14.839], [7.274, 9.119, 14.537], [6.226, 4.814, 24.193], [10.175, 3.064, 24.552], [0.97, 4.812, 24.186], [8.605, 10.414, 16.819], [6.15, 10.058, 17.426], [9.254, 4.89, 18.997], [4.97, 1.321, 22.614], [4.971, 8.315, 22.613], [7.374, 6.565, 24.607], [2.116, 6.565, 24.613], [3.864, 10.097, 20.929], [7.69, 8.314, 22.789], [10.218, 1.318, 22.595], [6.68, 4.785, 19.036], [9.112, 3.105, 20.923], [10.218, 8.319, 22.597], [3.841, 4.824, 18.955], [9.513, 4.843, 15.415], [6.227, 8.312, 24.191], [7.711, 6.602, 19.209], [7.374, 3.066, 24.609], [0.969, 8.316, 24.184], [3.785, 6.413, 20.93], [3.559, 10.068, 23.096], [4.93, 10.068, 24.568], [0.308, 2.557, 16.908], [2.115, 10.065, 24.617], [2.651, 10.208, 19.242], [9.136, 6.578, 20.917], [5.305, 1.312, 20.506], [4.972, 9.609, 12.111], [10.176, 6.566, 24.551], [4.93, 6.566, 24.573], [6.352, 3.072, 20.868], [5.205, 8.304, 20.503], [1.117, 9.992, 20.68], [10.243, 4.394, 17.274], [9.846, 8.204, 15.302], [0.03, 4.857, 20.533], [8.807, 3.066, 23.077], [10.457, 1.268, 20.454], [2.442, 1.317, 22.802], [10.218, 4.813, 22.599], [8.958, 8.336, 18.959], [2.445, 8.318, 22.803], [4.968, 4.819, 22.614], [1.118, 3.119, 20.758], [10.174, 10.07, 24.55], [7.689, 1.314, 22.798], [7.269, 1.709, 15.592], [7.639, 10.026, 18.91], [9.23, 10.454, 13.391], [3.282, 9.955, 17.33], [2.753, 6.409, 19.155], [6.634, 0.005, 15.758], [8.175, 6.917, 13.862], [1.346, 4.64, 18.684], [1.687, 9.154, 15.348], [5.845, 8.355, 13.299], [3.542, 8.171, 19.245], [0.95, 8.967, 18.368], [7.771, 8.78, 12.001], [3.808, 3.135, 20.968], [8.807, 6.523, 15.643], [9.186, 1.333, 18.895], [1.156, 6.677, 20.225], [6.354, 10.03, 20.579], [1.438, 1.352, 19.02], [10.393, 6.538, 16.99], [1.046, 8.082, 16.752], [4.737, 7.693, 14.429], [2.598, 1.595, 15.64], [2.426, 6.92, 17.275], [6.482, 8.173, 18.946], [3.142, 10.472, 15.591], [9.14, 1.719, 16.491], [7.665, 6.499, 17.054], [2.553, 8.962, 12.771], [9.164, 8.584, 13.462]]}, "structure_after_r2SCAN": {"cell_angstrom": [10.5, 10.5, 30.0], "elements": "O O O O O Si Si O O O O O O O Si O O Si O O O Si Si Si Si O O Si O O O Si O Si O O O O O O O Si O O O Si O Si O O Si Si O O Si O Si O O Si Si O O O Si O Si O O Si O Si Hf Hf Hf Hf Hf O O O O Hf O O Hf O Hf Hf Hf O O O O Hf O Hf O O O O O O O O O O O O O O O Hf Hf O Hf O Hf O O O Hf O Hf O O O O Hf O Hf O Hf Hf Hf O O O O O O O O O Hf O O Nb Nb O O O Nb O O O O Ta O O O O O Ta O O O O Nb Nb O O Nb", "tags": "1110111100111110000111101000101100000110110110000100000100101100011000012121212121222121221112221112222122112112122122121111221111112122122122111111111111111111111111111111", "positions_angstrom": [[5.895, 1.792, 19.415], [1.914, 7.792, 10.593], [2.005, 4.74, 10.192], [6.349, 4.383, 5.861], [6.905, 8.974, 9.422], [1.69, 7.746, 12.209], [2.907, 5.108, 11.477], [4.347, 5.487, 10.833], [3.03, 7.819, 6.213], [0.044, 4.913, 8.592], [0.146, 0.464, 9.729], [7.91, 2.448, 12.471], [8.263, 0.505, 10.549], [6.846, 4.764, 11.517], [3.448, 10.099, 12.033], [4.617, 9.996, 6.382], [5.6, 1.878, 5.867], [1.66, 4.864, 8.648], [2.139, 3.711, 7.616], [2.244, 6.232, 12.477], [5.901, 7.104, 12.029], [6.721, 3.147, 11.633], [2.457, 8.908, 9.526], [7.954, 4.515, 6.125], [5.902, 5.951, 10.92], [3.749, 8.804, 8.562], [10.024, 2.492, 7.547], [2.183, 3.877, 5.995], [6.556, 2.698, 10.073], [4.959, 3.397, 7.941], [0.152, 8.033, 12.791], [9.284, 1.851, 13.109], [3.728, 3.622, 5.565], [8.817, 10.15, 6.262], [9.662, 0.844, 5.53], [1.021, 2.878, 5.399], [1.15, 9.013, 8.56], [5.385, 2.674, 12.414], [6.406, 6.456, 9.448], [2.187, 6.271, 8.053], [9.648, 2.668, 14.415], [3.892, 2.431, 11.84], [5.723, 0.973, 8.34], [9.379, 8.635, 10.072], [2.947, 10.108, 10.495], [6.803, 7.678, 8.412], [1.872, 5.429, 5.586], [10.202, 9.527, 9.044], [5.679, 7.827, 7.243], [3.232, 1.122, 12.531], [5.149, 3.364, 6.313], [10.038, 2.383, 5.919], [9.385, 9.998, 7.763], [8.171, 4.303, 7.741], [5.798, 0.552, 6.758], [4.036, 2.255, 10.199], [9.48, 3.697, 8.489], [8.848, 3.365, 5.379], [10.316, 1.847, 11.869], [4.233, 8.568, 7.048], [7.999, 9.402, 10.538], [9.245, 2.915, 9.866], [7.244, 10.468, 6.378], [8.555, 5.945, 5.609], [9.135, 7.288, 6.328], [3.013, 3.712, 12.276], [5.289, 2.327, 9.142], [8.223, 7.359, 7.687], [0.26, 7.228, 6.506], [1.817, 6.752, 6.541], [8.934, 8.699, 5.527], [9.618, 1.453, 10.459], [0.256, 1.718, 24.696], [4.624, 5.183, 21.018], [2.851, 3.468, 23.612], [9.581, 8.773, 21.001], [8.099, 6.968, 23.588], [3.162, 1.894, 19.552], [1.734, 5.217, 23.316], [5.637, 6.964, 21.23], [6.98, 5.219, 23.304], [1.852, 3.44, 19.916], [4.222, 3.472, 25.085], [6.664, 10.462, 25.122], [5.516, 1.717, 24.708], [8.353, 10.42, 21.478], [2.852, 6.97, 23.609], [7.121, 3.382, 19.667], [8.097, 10.468, 23.587], [1.408, 3.466, 25.133], [8.098, 3.492, 17.79], [4.725, 10.932, 15.404], [7.174, 9.746, 14.495], [5.516, 5.218, 24.705], [9.466, 3.468, 25.063], [0.26, 5.216, 24.698], [9.155, 11.174, 16.486], [6.684, 10.391, 17.552], [8.527, 5.393, 19.443], [4.261, 1.724, 23.126], [4.262, 8.718, 23.125], [6.665, 6.968, 25.119], [1.407, 6.968, 25.125], [3.114, 10.518, 21.38], [6.98, 8.718, 23.301], [9.508, 1.722, 23.107], [5.993, 5.169, 19.449], [8.39, 3.545, 21.339], [9.509, 8.722, 23.108], [3.121, 5.226, 19.514], [8.678, 5.226, 15.88], [5.518, 8.716, 24.703], [6.983, 7.028, 19.625], [6.664, 3.469, 25.121], [0.26, 8.719, 24.696], [3.102, 6.859, 21.442], [2.849, 10.471, 23.608], [4.22, 10.471, 25.08], [0.05, 3.335, 17.029], [1.406, 10.469, 25.129], [1.949, 10.654, 19.599], [8.399, 6.955, 21.441], [4.56, 1.747, 21.003], [4.99, 9.713, 12.319], [9.467, 6.969, 25.063], [4.22, 6.97, 25.085], [5.681, 3.457, 21.292], [4.462, 8.725, 20.998], [0.382, 10.322, 21.005], [9.604, 4.886, 17.763], [9.562, 8.497, 15.504], [-0.759, 5.234, 21.03], [8.098, 3.469, 23.588], [9.777, 1.639, 20.974], [1.733, 1.72, 23.313], [9.509, 5.216, 23.11], [8.31, 8.736, 19.483], [1.736, 8.722, 23.315], [4.259, 5.223, 23.126], [0.402, 3.507, 21.318], [9.464, 10.474, 25.062], [6.98, 1.718, 23.31], [7.122, 2.2, 15.615], [7.002, 10.462, 19.637], [9.37, 10.713, 13.476], [2.887, 10.532, 17.766], [2.034, 6.817, 19.705], [6.558, 0.471, 15.827], [7.786, 7.406, 14.139], [0.605, 5.069, 19.287], [1.666, 9.123, 15.656], [5.968, 8.422, 13.391], [2.815, 8.588, 19.709], [0.449, 9.481, 18.471], [7.854, 8.914, 12.072], [3.124, 3.529, 21.499], [8.228, 6.983, 16.026], [8.389, 1.571, 19.588], [0.434, 7.12, 20.744], [5.625, 10.464, 21.177], [0.689, 1.8, 19.485], [9.762, 6.949, 17.344], [0.59, 8.395, 17.031], [4.889, 7.91, 14.61], [1.991, 1.591, 15.554], [1.801, 7.163, 17.802], [5.749, 8.665, 19.443], [2.858, 10.676, 15.951], [9.061, 2.4, 16.24], [7.067, 7.068, 17.422], [2.535, 8.996, 12.829], [9.131, 8.884, 13.626]]}, "run_times": ["melt and quench of 2 cells with the learned potential PET-MAD, 64 runs (172 atoms): 2,526 to 6,703 s each on 4 vCPUs (AMD EPYC, Intel Xeon).", "r²SCAN relaxation, 128 runs (172 atoms): 105 to 1,336 s each on 16 vCPUs (AMD EPYC, Intel Xeon).", "HSE06 single point, 4 runs (172 atoms): 536 to 884 s each on 16 vCPUs (AMD EPYC)."]}